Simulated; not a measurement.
{"formula": "NH4NiGa2(PO4)3·2H2O", "space_group": "C2/c", "property": "band gap and magnetic moments under pressure", "method": {"name": "r²SCAN+U (U = 2.4 eV on Ni), from cells of slightly less and more volume with the shape and atoms relaxed, at 0 K", "program": "dft", "known_error": "In our tests of r²SCAN on nine mostly stiff crystals without moments, the gap's dE/d ln V was on average 1.0 eV from the measured one and its dE/dP 7 meV per GPa, though a soft crystal's error per GPa can be many times that, and those tests say nothing of a magnet's slopes."}, "notes": ["The remaining notes are on the crystal's structure and ground state.", "In our tests on oxides of divalent Mn or Ni, the gap in r²SCAN with a U was mostly too narrow, by up to 1.8 eV.", "r²SCAN+U can choose the wrong magnetic order, or give one to a crystal that really has none."], "caution": "Some of these results are doubtful; see the notes after them.", "values": {"gap_slope_with_pressure_meV_per_GPa": 39.8, "gap_slope_with_log_volume_eV": -3.11, "least_direct_gap_slope_with_log_volume_eV": null, "log_moment_slope_with_log_volume": -0.02, "hydrostatic_bulk_modulus_GPa": 78.1}, "structure": {"cell": {"a": 13.309, "b": 10.105, "c": 8.89, "beta": 107.51}, "sites": [["N", "4e", 0, 0.127, 0.25], ["H", "8f", 0.0373, 0.1867, 0.3422], ["H", "8f", 0.0523, 0.0655, 0.2184], ["H", "8f", 0.1404, 0.2756, 0.0438], ["H", "8f", 0.1456, 0.1276, 0.9934], ["Ni", "4e", 0, 0.7754, 0.25], ["Ga", "8f", 0.171, 0.4261, 0.5683], ["P", "4e", 0, 0.5008, 0.25], ["P", "8f", 0.211, 0.1267, 0.6797], ["O", "8f", 0.0575, 0.4085, 0.3853], ["O", "8f", 0.073, 0.4012, 0.6994], ["O", "8f", 0.1001, 0.1011, 0.687], ["O", "8f", 0.0987, 0.2036, 0.9814], ["O", "8f", 0.2053, 0.4086, 0.1609], ["O", "8f", 0.2274, 0.0411, 0.5458], ["O", "8f", 0.2365, 0.2724, 0.657]], "relaxed_in": "r²SCAN+U (U = 2.4 eV on Ni)", "starting_structure": "a calculated one from the Materials Project"}, "ground_state": {"method": "r²SCAN+U", "program": "dft", "energy_above_hull_meV_per_atom": 0, "band_gap_eV": 4.65, "magnetic_order": "ferromagnetic", "kind_of_order_is_decided_in_this_method": false}, "notes_on_the_results": {"notes": ["With 2% less and more volume (steps of 0.02 in ln V), and the shape and atoms relaxed, in the same magnetic order, the pressure changes by +1.62 and −1.50 GPa, which is a bulk modulus of 78.1 GPa. Each 1% of volume changes a by 0.41%, b by 0.37% and c by 0.19%, and the angles too.", "The r²SCAN+U gap changes by +60 meV when squeezed and by −65 meV when stretched, so dE/d ln V is −3.11 eV and dE/dP is 39.8 meV per GPa.", "The least direct gap changes by +73 meV when squeezed and by −82 meV when stretched. Those make no single slope. The squeezed side alone gives a dE/d ln V of −3.65 eV and the stretched side −4.10, and neither counts as a result.", "The integral of the spin density's size, which is 0.07 μB per atom, changes by +0.04% when squeezed and by −0.03% when stretched, so d ln m/d ln V is −0.02. The net moment doesn't change.", "Its elastic constants didn't settle whether the structure is mechanically stable, and these results are for it with its symmetry kept.", "The remaining notes are on the crystal's structure and ground state.", "The magnetic order is undecided, since the lowest states are too close to rank with confidence.", "The gap depends on the order: in r²SCAN+U and on the same k-points, another state, with opposed spins and no net moment, has a gap that is 0.05 eV wider."]}, "run_times": {"this_property": ["r²SCAN+U relaxation in a fixed cell, 9 runs (58 atoms, 72 k-points, spin-polarised): from 59 s (5 steps) to 5.2 min (7 steps) on 16 vCPUs, summing to 26 min.", "r²SCAN+U single point with band energies, 3 runs (58 atoms, 72 k-points, bands at 51 k-points, spin-polarised): 81 s to 2.4 min each on 16 vCPUs (Intel Xeon), summing to 6.1 min.", "Together these used 8.6 vCPU-hours."]}}